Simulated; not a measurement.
{"formula": "NaSrLaH6", "space_group": "P3", "property": "refractive index and optical absorption", "method": {"name": "r²SCAN by independent particles, moved to HSE06's gap, without excitons, local fields, phonons or spin–orbit coupling", "program": "dft", "known_error": "In our tests on 54 crystals with direct gaps over 1.2 eV, it missed the refractive index measured below the gap by 3% on average, while Abbe numbers were about a quarter too high, and absorption near the edge was often only half the measured."}, "notes": ["r²SCAN misplaces the f levels of La, so the transitions from or to them are unreliable.", "Coordinates of k are in the reciprocal axes of the conventional cell.", "The remaining notes are on the crystal's structure and ground state.", "The gap in r²SCAN is typically 20 to 30% too narrow, by our tests."], "values": {"refractive_index_at_long_wavelengths": 1.94, "electronic_permittivity": 3.78, "refractive_index_at_589_nm": 2.02, "refractive_index_at_589_nm_by_polarisation": {"across c": 2.01, "along c": 2.02}, "birefringence_at_long_wavelengths": 0.019, "birefringence_at_589_nm": 0.013, "abbe_number": 19, "onset_of_direct_absorption_at_1_per_μm_eV": 4.56, "onset_above_band_gap_eV": 0.52, "onset_of_direct_absorption_at_10_per_μm_eV": 4.68, "direct_absorption_at_589_nm_per_μm": 0, "efficiency_of_an_ideal_solar_cell_0.5_μm_thick_by_direct_absorption_percent": 0.0}, "structure": {"cell": {"a": 6.122, "c": 3.852}, "sites": [["Na", "1a", 0, 0, 0], ["Sr", "1b", "1/3", "2/3", 0.1914], ["La", "1c", "2/3", "1/3", 0.6748], ["H", "3d", 0.0752, 0.7002, 0.6902], ["H", "3d", 0.4103, 0.1057, 0.1724]], "relaxed_in": "r²SCAN", "starting_structure": "a calculated one, made by putting other elements into a structure from the Materials Project or the Crystallography Open Database and relaxing it with the learned potential PET-OMat"}, "ground_state": {"method": "r²SCAN", "program": "dft", "energy_above_hull_meV_per_atom": 10, "magnetic_order": "none"}, "notes_on_the_results": {"notes": ["Every transition is moved up by 0.62 eV, which makes the least direct gap 4.56 eV, as in HSE06. The band gap in HSE06 is 4.03 eV, and without phonons nothing is absorbed between the two.", "The transition across r²SCAN's least direct gap, at a point near k = (0.32, 0.32, 0.2), is weak: its Kane energy 2|p|²/m is 0.61 eV, as a mean over polarisations (0.00 across c and 1.8 along c). The first transition at that point whose mean Kane energy is 1 eV or more lies 0.27 eV higher.", "The polarisations' onsets lie close together: their spread, from where one reaches 1 per μm to where all do, is 0.01 eV.", "Up to 12 eV, the mean ε₂, smoothed by 0.1 eV, has peaks of 6.8 at 6.0 eV and 3.9 at 8.6 eV.", "The onsets share the error of HSE06's gap. In our tests on crystals other than halides to which it gave 4 to 6 eV, HSE06 missed 14 measured band gaps by 0.4 eV on average, nearly always too narrow, and 28 edges of absorption by as much, either way."]}, "run_times": {"this_property": ["HSE06 single point with band energies (9 atoms, 36 k-points, bands at 6 k-points): 10 s on 16 vCPUs (AMD EPYC).", "r²SCAN single point with independent-particle optics (9 atoms, 162 k-points, 63 bands, k·p interpolation between the k-points): 31 s on 4 vCPUs (AMD EPYC).", "r²SCAN single point with independent-particle optics (9 atoms, 162 k-points, 1 k-point for the optics, 34 empty bands): 14 s on 4 vCPUs (AMD EPYC).", "Together these used 5.7 vCPU-minutes."]}}